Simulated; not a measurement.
{"formula": "Ca2TiO4", "space_group": "Pnma", "property": "point defect", "of": {"defect": "Ca on Ti's site"}, "method": {"name": "r²SCAN supercell at one k-point, searched from several starting structures in PBEsol, corrected for its size, and set against HSE06's band edges", "program": "VASP 6.6.1, with our DFT code for the band edges and the permittivity, and pydefect 0.10.1 for the correction", "known_error": "This sort of defect wasn't checked systematically, but donors' levels deeper than 0.1 eV were 0.4 eV from measured ones on average, and anion vacancies' 0.6 eV, and localised holes were up to 0.8 eV too deep; formation energies were 0.5 eV off for Schottky and Frenkel pairs, nearly all in halides, and a like calculation of neutral oxygen vacancies was 0.8 eV off."}, "notes": ["Charges from +2 to −2 were calculated, in a supercell of 112 atoms whose images lie 12.7 Å apart. There, at one mean-value k-point, away from Γ, VASP relaxed 20 defect structures with PBEsol, and then, with r²SCAN, the best at each charge that the defect held. A relaxation stops, often at its first step in the second functional, once it is predicted to gain under 4 meV more in the first or 8 meV in the second, and that gain is counted. One that runs out of steps may have up to 50 meV left. The size correction (after Kumagai and Oba) uses a static permittivity of 8.2 to 8.6 by axis.", "Only the nearest neighbours are listed, so longer bonds may be left out. In such a compound of Ti, HSE06's gap may be too wide as well as too narrow, and the levels' depths err with it. The edges' error also passes into the formation energies of charged states, and of those with a shallow or localised carrier.", "The remaining notes are on the crystal's structure and ground state.", "In a wide-gap oxide of Ti, V, Nb, Ta, Mo or W, the gap in r²SCAN is typically 0 to 15% below the measured edge of absorption, by our tests."], "caution": "Some of these results are doubtful; see the notes after them.", "structure": {"cell": {"a": 11.356, "b": 6.754, "c": 5.39}, "sites": [["Ca", "4a", 0, 0, 0], ["Ca", "4c", 0.2223, 0.25, 0.4929], ["Ti", "4c", 0.4038, 0.25, 0.9351], ["O", "4c", 0.0479, 0.25, 0.7152], ["O", "4c", 0.4071, 0.25, 0.2755], ["O", "8d", 0.1633, 0.5397, 0.2802]], "relaxed_in": "r²SCAN", "starting_structure": "a guess, made by putting other elements into another crystal's structure, and relaxing or resizing it with learned potentials"}, "values": {"host_band_gap_eV": 5.83, "stable_charges": [1, -1, -2], "further_charges_may_be_stable": true, "transition_levels": [{"charges": "+1/-1", "above_valence_band_eV": null, "below_conduction_band_eV": null}, {"charges": "-1/-2", "above_valence_band_eV": 2.84, "below_conduction_band_eV": 2.99, "kind": "hole localised at the defect"}], "formation_energy_with_fermi_level_at_valence_band_top_eV": {"+1": 2.98, "0": 4.3, "-1": 5.58, "-2": 8.42}, "formation_energy_with_fermi_level_in_mid_gap_eV": 2.59, "growth_for_these_energies": {"favours_the_defect": "most", "chemical_potentials_from_elements_at_0_K_eV": {"Ca": -5.34, "Ti": -8.63}, "in_equilibrium_with": ["O₂ gas at 1000 K and 1 bar", "solid CaO from the Materials Project"]}, "opposite_growth": {"chemical_potentials_from_elements_at_0_K_eV": {"Ca": -1.31, "Ti": -0.45}, "in_equilibrium_with": ["solid CaTiO₃ from the Materials Project", "solid TiO from the Materials Project"], "adds_to_formation_energy_eV": 4.15}, "unpaired_electrons": {"+1": 1, "-1": 1, "-2": 0}, "capture_of_a_carrier": {"charge_before": -1, "captures": "electron", "zero_phonon_line_eV": 2.99, "relaxation_energy_eV": 0.97, "mean_phonon_energy_meV": 52, "huang_rhys_factor": 18.6, "classical_barrier_to_nonradiative_capture_eV": 1.06, "emission_peak_if_radiative_eV": 2.02, "emission_width_at_300_K_eV": 0.6}}, "ground_state": {"method": "r²SCAN", "program": "our DFT code", "energy_above_hull_meV_per_atom": 0, "magnetic_order": "none"}, "notes_on_the_results": {"notes": ["Aligned by the mean electrostatic potential, HSE06's valence-band top lies 0.69 eV below r²SCAN's, and its conduction-band bottom 0.40 eV above r²SCAN's, whose gap is 4.74 eV with the supercell's settings. Unless it is said below, a deep level stays put while those edges move, so its depth changes by that edge's shift.", "The level (+1/−1) isn't settled, since if the localised hole comes out too deep, it comes out too near the valence band. The crossing (+1/−2) doesn't depend on that, and lies 1.81 eV above the valence-band top. At the level (−1/−2) the hole is localised on a single O (one with 4 Ca neighbours). Its energy is taken from the orbital that it empties, in the distorted cell with that orbital filled, since r²SCAN would spread it out, and moves with the valence-band top from r²SCAN to HSE06.", "At a charge of −2, it has 4 O at 2.14 to 2.22 Å, where Ti had 4 O at 1.82 Å. At a charge of +1, with one unpaired electron and 90% of the atoms' spin on three O, it has 5 O at 2.06 to 2.51 Å, where Ti had 4 O at 1.82 Å, and lies 1.2 Å off the site, and one O atom has moved 1.5 Å off its site, and two O have formed a bond of 1.42 Å. At a charge of −1 the defect has the localised hole. 83% of its orbital is on one O. The O's 4 bonds to Ca, of 2.21 to 2.37 Å, lengthen by between 0.07 and 0.21 Å.", "At a charge of −1 the defect can capture an electron from the conduction-band bottom, which frees 2.99 eV. The atoms then move, by 2.5 amu^½ Å in mass-weighted distance, and give 0.97 eV to phonons, so the emission peaks at 2.02 eV. Of that relaxation, 0.28 eV is the correction for the cell's size, mostly for the ions' polarisation beyond it. The motion and its forces are only those within the cell. By the forces that set off that motion, the phonons' mean energy is 52 meV, and so the Huang–Rhys factor is 19. That makes the band 0.53 eV wide at half its height in the cold, and 0.60 eV at 300 K. The two states' parabolas cross 1.1 eV up, which is the classical barrier to capture without light. Any error in HSE06's gap passes into these energies. Stiff modes rule the phonons' mean energy, so the Huang–Rhys factor is a lower bound. The electron is taken from its band's edge, though by this method it first traps itself in this crystal, by 0.63 eV, which would lower the zero-phonon line by as much. In our tests in GaN, this method's emission peaks were 0.15 to 0.9 eV too low.", "These further numbers aren't settled. A state at a charge of +2 isn't counted, since this method can't put a further, loosely held hole on the same footing as the trapped first one. If it is counted, then by r²SCAN's own states, at +2, +1, 0, −1 and −2, without the trapped one, (+2/+1) lies 0.05 eV above the valence-band top.", "By this method a hole also traps itself in the perfect crystal, by 0.49 eV, so no more than the rest of its depth binds it to the defect.", "These numbers aren't settled, and are only for information. Counted from the valence-band top, the runs put the level (+1/−1) at 1.30 eV.", "O₂ is taken as no richer than at 1000 K and 1 bar, and all else is at 0 K. With the Fermi level less than 1.62 eV below the conduction-band bottom its energy is below zero, so it would form until it had pushed the Fermi level back. The supercell's shape and volume were held, and the strain around this Ca reaches its images, so the formation energies may be too high or too low."]}, "run_times": {"this_property": ["Our DFT code, r²SCAN single point (28 atoms, 24 k-points): 15 s on 4 vCPUs (AMD EPYC).", "Our DFT code, HSE06 single point (28 atoms, 18 k-points): 84 s on 16 vCPUs (AMD EPYC).", "Our DFT code, r²SCAN single point with band energies (28 atoms, 64 k-points, bands at 4 k-points): 12 s on 16 vCPUs (AMD EPYC).", "Our DFT code, r²SCAN DFPT Γ-point phonons, permittivity and Born charges with their ground state (28 atoms, 24 k-points, further k-points of its own for the field's response): 58 s on 16 vCPUs (AMD EPYC).", "pydefect, finite-size charge corrections, 26 runs: 2 to 5 s each on 4 vCPUs (AMD EPYC), summing to 76 s.", "Its runs, timed or not, include those on the perfect crystal, and any on an element, but not those behind its hull of competing phases."]}}